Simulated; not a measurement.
{"formula": "Cs2TiSnO4", "space_group": "Pmmn", "property": "orbital make-up of the electronic states", "method": {"name": "r²SCAN, with Löwdin's projections of the states", "program": "our DFT code", "known_error": "In our tests on 61 crystals, our DFT code and VASP agreed within 0.05 eV on a centre and 1 point on a share nine times in ten, but another choice of orbitals often changes a share by 10 to 60% of itself, and typically moves a centre by 0.1 eV, or by 0.3 for an early metal's d and 0.7 for a metal's p."}, "notes": ["Our DFT code projects the states on free atoms' orbitals, made orthogonal by Löwdin's method, and our own script averages over energy, so counts and shares are approximate.", "A shell's centre is the mean energy of the middle 80% of its filled states, over all its element's atoms, and its marks are the means around their 10% and 90% points. Its count includes its share of the bonds, so a formally empty shell has one too.", "What a shell has below the lowest energy that is counted, as in the 2s bands of N, O and F, is left out, so its count can be short.", "Energies are from the valence-band top, and states are counted down to −12 eV, or −17 for Cs 5p and Sn 5s. A shell may have gaps between its marks, so its centre is a mean and needn't be a level. Weight in a distant band can pull a mark far out, and the centre too.", "The shares of the highest filled and the lowest empty state are means over any states that are degenerate with them. Those within 0.3 eV can differ, since a flatter band nearby can outweigh that state.", "The empty d shell of Cs isn't projected on, so the other atoms' shares take in part of that weight.", "These states are calculated without spin–orbit coupling, which would split Cs 5p and Sn 5p.", "The remaining notes are on the crystal's structure and ground state.", "In a wide-gap oxide of Ti, V, Nb, Ta, Mo or W, the gap in r²SCAN is typically 0 to 15% below the measured edge of absorption, by our tests."], "caution": "Some of these results are doubtful; see the notes after them.", "values": {"filled_shells": {"Cs 5p": {"electrons_per_atom": 5.9, "centre_eV": -7.66, "lower_mark_eV": -8.2, "upper_mark_eV": -6.9}, "Ti 3d": {"electrons_per_atom": 2.2, "centre_eV": -2.76, "lower_mark_eV": -4.5, "upper_mark_eV": -1.3}, "Sn 5s": {"electrons_per_atom": 1.5, "centre_eV": -4.02, "lower_mark_eV": -6.6, "upper_mark_eV": -0.1}, "Sn 5p": {"electrons_per_atom": 1.3, "centre_eV": -2.62, "lower_mark_eV": -5.6, "upper_mark_eV": -0.2}, "O 2p": {"electrons_per_atom": 5.0, "centre_eV": -2.24, "lower_mark_eV": -4.3, "upper_mark_eV": -0.9}}, "shares_within_0.3_eV_of_the_valence_band_top_percent": {"O 2p": 42, "Sn 5s": 25, "Sn 5p": 16, "Ti 3d": 7, "the rest": 11}, "shares_within_0.3_eV_of_the_conduction_band_bottom_percent": {"Sn 5p": 39, "Ti 3d": 15, "O 2p": 6, "the rest": 40}, "shares_of_the_highest_filled_state_percent": {"O 2p": 45, "Sn 5s": 28, "Sn 5p": 17, "Ti 3d": 2, "the rest": 8}, "shares_of_the_lowest_empty_state_percent": {"Sn 5p": 40, "Ti 3d": 13, "O 2p": 6, "the rest": 41}}, "structure": {"origin_choice": 2, "cell": {"a": 6.148, "b": 8, "c": 6.963}, "sites": [["Cs", "4e", 0.25, 0.512, 0.2079], ["Ti", "2a", 0.25, 0.25, 0.6227], ["Sn", "2b", 0.25, 0.75, 0.7224], ["O", "4e", 0.25, 0.0621, 0.7616], ["O", "4f", 0.5021, 0.25, 0.4731]], "relaxed_in": "r²SCAN", "starting_structure": "a calculated one from the Alexandria database"}, "ground_state": {"method": "r²SCAN", "program": "our DFT code", "energy_above_hull_meV_per_atom": 59, "magnetic_order": "none"}, "notes_on_the_results": {"notes": ["The highest energy at which Cs 5p holds most of the states is −7.19 eV, and the next band begins 0.80 eV above that.", "The rest of the states lies in shells that aren't named, such as most elements' outer s, or in no orbital, as between the atoms. At the conduction-band bottom it is so large that the named shells are a poor description. Most metals' empty p shells aren't projected on, so their neighbours' counts and shares take in part of that weight."]}, "run_times": {"this_property": ["Our DFT code, r²SCAN single point with density of states (16 atoms, 48 k-points, 504-point k-mesh for the density of states): 15 s on 16 vCPUs (AMD EPYC)."]}}